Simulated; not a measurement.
{"formula": "C8H10CoN4O6S2", "space_group": "P-1", "property": "infrared spectrum", "method": {"name": "r²SCAN+rVV10, from the harmonic vibrations at Γ and the Born charges, with those charges from Berry phases, and with the electronic permittivity in HSE06", "program": "dft", "known_error": "In our tests of r²SCAN on 200 measured infrared and Raman lines of 41 crystals, half of the frequencies were within 1.6% and nine in ten within 7%, soft ones worst, but no intensity was compared with a measurement; none of those tests was on a magnet."}, "notes": ["In our tests HSE06's electronic permittivity was 5% below the measured one in MnO, and 7 to 25% below PBEsol+U's in four oxides.", "By symmetry, the optical modes are 45Ag, seen in Raman spectra alone; and 45Au, seen in infrared spectra alone.", "Only a few kinds of bond are examined in naming a mode's motion, so it may also stretch others.", "The lines are at their harmonic, transverse frequencies. Stability away from Γ wasn't calculated. Intensities are areas, averaged over directions and for a mole of the formula as it's written. A relative one has the largest as 100, and is null where symmetry forbids the line. Only the main shares of the kinetic energy are given.", "Harmonic stretches of bonds to H lie several per cent above the real ones.", "The remaining notes are on the crystal's structure and ground state.", "Without a U, the gap in r²SCAN+rVV10 of a compound with moments on an open d shell can be several times too narrow.", "r²SCAN+rVV10 can choose the wrong magnetic order, or give one to a crystal that really has none."], "caution": "The crystal's structure or ground state is in some doubt; see the notes after the results.", "structure": {"cell": {"a": 6.889, "b": 6.9, "c": 7.219, "alpha": 91.38, "beta": 103.83, "gamma": 114.4}, "sites": [["Co", "1a", 0, 0, 0], ["C", "2i", 0.1071, 0.7993, 0.6533], ["C", "2i", 0.1831, 0.6519, 0.7285], ["C", "2i", 0.2617, 0.8003, 0.3849], ["C", "2i", 0.3112, 0.591, 0.6391], ["O", "2i", -0.0005, 0.8788, 0.7242], ["O", "2i", 0.2424, 0.2843, 0.9875], ["O", "2i", 0.4009, 0.4678, 0.702], ["N", "2i", 0.1486, 0.8643, 0.4808], ["N", "2i", 0.346, 0.6689, 0.4693], ["H", "2i", 0.089, 0.9688, 0.4151], ["H", "2i", 0.1531, 0.5937, 0.861], ["H", "2i", 0.2966, 0.3362, 0.8747], ["H", "2i", 0.362, 0.3648, 0.1031], ["H", "2i", 0.4388, 0.6198, 0.4032], ["S", "2i", 0.2997, 0.8821, 0.1728]], "relaxed_in": "r²SCAN+rVV10", "starting_structure": "a measured one from the Crystallography Open Database"}, "values": {"infrared_active_lines": 45, "strongest_line_cm-1": 3002, "its_intensity_km_per_mol": 6762, "total_intensity_km_per_mol": 37069, "highest_polar_longitudinal_frequency_cm-1": 3522, "lines": [{"frequency_cm-1": 96, "symmetry": "Ag", "relative_intensity": null, "raman_active": true, "kinetic_energy": "O 71%"}, {"frequency_cm-1": 100, "symmetry": "Au", "relative_intensity": 1, "raman_active": false, "kinetic_energy": "O 43%, Co 29%"}, {"frequency_cm-1": 112, "symmetry": "Au", "relative_intensity": 0, "raman_active": false, "kinetic_energy": "Co 61%, O 17%"}, {"frequency_cm-1": 120, "symmetry": "Ag", "relative_intensity": null, "raman_active": true, "kinetic_energy": "S 49%, O 37%", "motion": "turns C₄H₃O₂N₂S groups"}, {"frequency_cm-1": 126, "symmetry": "Au", "relative_intensity": 0, "raman_active": false, "kinetic_energy": "Co 32%, O 30%, N 15%"}, {"frequency_cm-1": 130, "symmetry": "Ag", "relative_intensity": null, "raman_active": true, "kinetic_energy": "S 37%, C 26%, O 21%", "motion": "shifts C₄H₃O₂N₂S groups"}, {"frequency_cm-1": 135, "symmetry": "Au", "relative_intensity": 0, "raman_active": false, "kinetic_energy": "O 40%, S 29%", "motion": "turns C₄H₃O₂N₂S groups"}, {"frequency_cm-1": 143, "symmetry": "Ag", "relative_intensity": null, "raman_active": true, "kinetic_energy": "O 41%, S 23%, C 21%"}, {"frequency_cm-1": 145, "symmetry": "Au", "relative_intensity": 0, "raman_active": false, "kinetic_energy": "O 52%, C 16%", "motion": "turns C₄H₃O₂N₂S groups"}, {"frequency_cm-1": 151, "symmetry": "Ag", "relative_intensity": null, "raman_active": true, "kinetic_energy": "O 40%, N 28%, C 23%"}, {"frequency_cm-1": 160, "symmetry": "Au", "relative_intensity": 0, "raman_active": false, "kinetic_energy": "O 47%, S 32%"}, {"frequency_cm-1": 162, "symmetry": "Ag", "relative_intensity": null, "raman_active": true, "kinetic_energy": "S 37%, C 26%, O 18%"}, {"frequency_cm-1": 175, "symmetry": "Ag", "relative_intensity": null, "raman_active": true, "kinetic_energy": "N 37%, O 25%, C 21%", "motion": "bends C₄H₃O₂N₂S groups"}, {"frequency_cm-1": 189, "symmetry": "Au", "relative_intensity": 0, "raman_active": false, "kinetic_energy": "N 27%, O 26%, S 20%", "motion": "bends C₄H₃O₂N₂S groups"}, {"frequency_cm-1": 204, "symmetry": "Au", "relative_intensity": 1, "raman_active": false, "kinetic_energy": "Co 49%, C 18%"}, {"frequency_cm-1": 204, "symmetry": "Ag", "relative_intensity": null, "raman_active": true, "kinetic_energy": "O 52%, C 28%"}, {"frequency_cm-1": 228, "symmetry": "Ag", "relative_intensity": null, "raman_active": true, "kinetic_energy": "N 58%, O 24%", "motion": "bends C₄H₃O₂N₂S groups"}, {"frequency_cm-1": 243, "symmetry": "Au", "relative_intensity": 0, "raman_active": false, "kinetic_energy": "C 37%, N 27%, O 21%", "motion": "bends C₄H₃O₂N₂S groups"}, {"frequency_cm-1": 244, "symmetry": "Ag", "relative_intensity": null, "raman_active": true, "kinetic_energy": "O 69%, N 16%", "motion": "shifts H₂O groups"}, {"frequency_cm-1": 255, "symmetry": "Au", "relative_intensity": 0, "raman_active": false, "kinetic_energy": "N 44%, O 28%, C 19%", "motion": "bends C₄H₃O₂N₂S groups"}, {"frequency_cm-1": 262, "symmetry": "Ag", "relative_intensity": null, "raman_active": true, "kinetic_energy": "C 56%, O 36%", "motion": "bends C₄H₃O₂N₂S groups"}, {"frequency_cm-1": 274, "symmetry": "Au", "relative_intensity": 1, "raman_active": false, "kinetic_energy": "O 70%", "motion": "shifts H₂O groups"}, {"frequency_cm-1": 310, "symmetry": "Ag", "relative_intensity": null, "raman_active": true, "kinetic_energy": "O 42%, S 34%", "motion": "bends C₄H₃O₂N₂S groups"}, {"frequency_cm-1": 321, "symmetry": "Au", "relative_intensity": 1, "raman_active": false, "kinetic_energy": "O 34%, S 31%, N 16%", "motion": "bends C₄H₃O₂N₂S groups"}, {"frequency_cm-1": 399, "symmetry": "Ag", "relative_intensity": null, "raman_active": true, "kinetic_energy": "O 82%", "motion": "shifts H₂O groups"}, {"frequency_cm-1": 425, "symmetry": "Au", "relative_intensity": 2, "raman_active": false, "kinetic_energy": "O 57%, S 30%", "motion": "bends C₄H₃O₂N₂S groups"}, {"frequency_cm-1": 438, "symmetry": "Ag", "relative_intensity": null, "raman_active": true, "kinetic_energy": "O 69%, S 23%", "motion": "bends C₄H₃O₂N₂S groups"}, {"frequency_cm-1": 460, "symmetry": "Au", "relative_intensity": 0, "raman_active": false, "kinetic_energy": "O 50%, Co 19%", "motion": "stretches Co–O"}, {"frequency_cm-1": 474, "symmetry": "Ag", "relative_intensity": null, "raman_active": true, "kinetic_energy": "C 34%, S 30%, O 17%", "motion": "bends C₄H₃O₂N₂S groups"}, {"frequency_cm-1": 503, "symmetry": "Au", "relative_intensity": 5, "raman_active": false, "kinetic_energy": "O 38%, C 30%", "motion": "bends C₄H₃O₂N₂S groups"}, {"frequency_cm-1": 519, "symmetry": "Ag", "relative_intensity": null, "raman_active": true, "kinetic_energy": "N 34%, C 28%, O 22%", "motion": "bends C₄H₃O₂N₂S groups"}, {"frequency_cm-1": 548, "symmetry": "Au", "relative_intensity": 7, "raman_active": false, "kinetic_energy": "N 36%, C 28%, O 27%", "motion": "bends C₄H₃O₂N₂S groups"}, {"frequency_cm-1": 588, "symmetry": "Ag", "relative_intensity": null, "raman_active": true, "kinetic_energy": "H 79%", "motion": "turns H₂O groups"}, {"frequency_cm-1": 608, "symmetry": "Au", "relative_intensity": 6, "raman_active": false, "kinetic_energy": "H 36%, O 34%, C 19%"}, {"frequency_cm-1": 620, "symmetry": "Ag", "relative_intensity": null, "raman_active": true, "kinetic_energy": "O 39%, C 37%", "motion": "bends C₄H₃O₂N₂S groups"}, {"frequency_cm-1": 626, "symmetry": "Au", "relative_intensity": 2, "raman_active": false, "kinetic_energy": "H 53%, O 23%, C 17%"}, {"frequency_cm-1": 627, "symmetry": "Au", "relative_intensity": 0, "raman_active": false, "kinetic_energy": "C 77%", "motion": "bends C₄H₃O₂N₂S groups"}, {"frequency_cm-1": 630, "symmetry": "Ag", "relative_intensity": null, "raman_active": true, "kinetic_energy": "O 48%, C 27%", "motion": "bends C₄H₃O₂N₂S groups"}, {"frequency_cm-1": 640, "symmetry": "Ag", "relative_intensity": null, "raman_active": true, "kinetic_energy": "C 78%", "motion": "bends C₄H₃O₂N₂S groups"}, {"frequency_cm-1": 645, "symmetry": "Au", "relative_intensity": 0, "raman_active": false, "kinetic_energy": "O 39%, C 37%", "motion": "bends C₄H₃O₂N₂S groups"}, {"frequency_cm-1": 705, "symmetry": "Ag", "relative_intensity": null, "raman_active": true, "kinetic_energy": "C 50%, H 41%", "motion": "bends C₄H₃O₂N₂S groups"}, {"frequency_cm-1": 728, "symmetry": "Au", "relative_intensity": 0, "raman_active": false, "kinetic_energy": "C 80%", "motion": "bends C₄H₃O₂N₂S groups"}, {"frequency_cm-1": 731, "symmetry": "Ag", "relative_intensity": null, "raman_active": true, "kinetic_energy": "C 48%, H 36%", "motion": "bends C₄H₃O₂N₂S groups"}, {"frequency_cm-1": 737, "symmetry": "Au", "relative_intensity": 0, "raman_active": false, "kinetic_energy": "C 54%, H 28%, N 16%", "motion": "bends C₄H₃O₂N₂S groups"}, {"frequency_cm-1": 741, "symmetry": "Ag", "relative_intensity": null, "raman_active": true, "kinetic_energy": "H 58%, C 32%", "motion": "bends C₄H₃O₂N₂S groups"}, {"frequency_cm-1": 790, "symmetry": "Au", "relative_intensity": 8, "raman_active": false, "kinetic_energy": "H 92%", "motion": "turns H₂O groups"}, {"frequency_cm-1": 791, "symmetry": "Ag", "relative_intensity": null, "raman_active": true, "kinetic_energy": "H 90%", "motion": "turns H₂O groups"}, {"frequency_cm-1": 820, "symmetry": "Au", "relative_intensity": 8, "raman_active": false, "kinetic_energy": "H 90%", "motion": "turns H₂O groups"}, {"frequency_cm-1": 825, "symmetry": "Au", "relative_intensity": 4, "raman_active": false, "kinetic_energy": "H 60%, C 37%", "motion": "bends C₄H₃O₂N₂S groups"}, {"frequency_cm-1": 825, "symmetry": "Ag", "relative_intensity": null, "raman_active": true, "kinetic_energy": "H 53%, C 44%", "motion": "bends C₄H₃O₂N₂S groups"}, {"frequency_cm-1": 878, "symmetry": "Ag", "relative_intensity": null, "raman_active": true, "kinetic_energy": "H 88%", "motion": "bends C₄H₃O₂N₂S groups"}, {"frequency_cm-1": 911, "symmetry": "Au", "relative_intensity": 4, "raman_active": false, "kinetic_energy": "H 93%", "motion": "bends C₄H₃O₂N₂S groups"}, {"frequency_cm-1": 917, "symmetry": "Ag", "relative_intensity": null, "raman_active": true, "kinetic_energy": "H 96%", "motion": "bends C₄H₃O₂N₂S groups"}, {"frequency_cm-1": 951, "symmetry": "Au", "relative_intensity": 2, "raman_active": false, "kinetic_energy": "H 90%", "motion": "bends C₄H₃O₂N₂S groups"}, {"frequency_cm-1": 964, "symmetry": "Au", "relative_intensity": 2, "raman_active": false, "kinetic_energy": "C 47%, N 35%"}, {"frequency_cm-1": 966, "symmetry": "Ag", "relative_intensity": null, "raman_active": true, "kinetic_energy": "C 49%, N 33%"}, {"frequency_cm-1": 1016, "symmetry": "Ag", "relative_intensity": null, "raman_active": true, "kinetic_energy": "N 58%, C 21%"}, {"frequency_cm-1": 1016, "symmetry": "Au", "relative_intensity": 1, "raman_active": false, "kinetic_energy": "N 47%, H 23%, C 22%"}, {"frequency_cm-1": 1027, "symmetry": "Au", "relative_intensity": 3, "raman_active": false, "kinetic_energy": "N 49%, C 21%, H 20%"}, {"frequency_cm-1": 1035, "symmetry": "Ag", "relative_intensity": null, "raman_active": true, "kinetic_energy": "N 40%, H 30%, C 21%"}, {"frequency_cm-1": 1215, "symmetry": "Au", "relative_intensity": 26, "raman_active": false, "kinetic_energy": "C 42%, H 35%, N 22%", "motion": "stretches C–N"}, {"frequency_cm-1": 1225, "symmetry": "Ag", "relative_intensity": null, "raman_active": true, "kinetic_energy": "C 46%, H 30%, N 21%", "motion": "stretches C–N"}, {"frequency_cm-1": 1266, "symmetry": "Ag", "relative_intensity": null, "raman_active": true, "kinetic_energy": "H 47%, C 35%"}, {"frequency_cm-1": 1266, "symmetry": "Au", "relative_intensity": 4, "raman_active": false, "kinetic_energy": "H 48%, C 37%"}, {"frequency_cm-1": 1310, "symmetry": "Au", "relative_intensity": 21, "raman_active": false, "kinetic_energy": "C 60%, O 25%"}, {"frequency_cm-1": 1310, "symmetry": "Ag", "relative_intensity": null, "raman_active": true, "kinetic_energy": "C 62%, O 23%"}, {"frequency_cm-1": 1388, "symmetry": "Ag", "relative_intensity": null, "raman_active": true, "kinetic_energy": "C 80%"}, {"frequency_cm-1": 1414, "symmetry": "Au", "relative_intensity": 18, "raman_active": false, "kinetic_energy": "C 84%"}, {"frequency_cm-1": 1439, "symmetry": "Au", "relative_intensity": 13, "raman_active": false, "kinetic_energy": "C 41%, H 31%, N 20%"}, {"frequency_cm-1": 1446, "symmetry": "Ag", "relative_intensity": null, "raman_active": true, "kinetic_energy": "C 55%, N 20%, H 17%"}, {"frequency_cm-1": 1506, "symmetry": "Au", "relative_intensity": 2, "raman_active": false, "kinetic_energy": "C 47%, H 41%"}, {"frequency_cm-1": 1509, "symmetry": "Ag", "relative_intensity": null, "raman_active": true, "kinetic_energy": "C 48%, H 41%"}, {"frequency_cm-1": 1578, "symmetry": "Au", "relative_intensity": 10, "raman_active": false, "kinetic_energy": "C 53%, H 19%, N 15%"}, {"frequency_cm-1": 1582, "symmetry": "Ag", "relative_intensity": null, "raman_active": true, "kinetic_energy": "C 69%, O 17%", "motion": "stretches C–O"}, {"frequency_cm-1": 1615, "symmetry": "Au", "relative_intensity": 66, "raman_active": false, "kinetic_energy": "C 57%, H 26%"}, {"frequency_cm-1": 1635, "symmetry": "Ag", "relative_intensity": null, "raman_active": true, "kinetic_energy": "C 47%, H 39%"}, {"frequency_cm-1": 1637, "symmetry": "Au", "relative_intensity": 8, "raman_active": false, "kinetic_energy": "H 91%", "motion": "bends H₂O groups"}, {"frequency_cm-1": 1647, "symmetry": "Au", "relative_intensity": 38, "raman_active": false, "kinetic_energy": "C 42%, H 41%"}, {"frequency_cm-1": 1672, "symmetry": "Ag", "relative_intensity": null, "raman_active": true, "kinetic_energy": "H 63%, C 21%", "motion": "bends C₄H₃O₂N₂S groups"}, {"frequency_cm-1": 1705, "symmetry": "Ag", "relative_intensity": null, "raman_active": true, "kinetic_energy": "H 91%", "motion": "bends H₂O groups"}, {"frequency_cm-1": 2966, "symmetry": "Ag", "relative_intensity": null, "raman_active": true, "kinetic_energy": "H 91%", "motion": "stretches N–H"}, {"frequency_cm-1": 3002, "symmetry": "Au", "relative_intensity": 100, "raman_active": false, "kinetic_energy": "H 92%", "motion": "stretches N–H"}, {"frequency_cm-1": 3126, "symmetry": "Ag", "relative_intensity": null, "raman_active": true, "kinetic_energy": "H 92%", "motion": "stretches N–H"}, {"frequency_cm-1": 3136, "symmetry": "Au", "relative_intensity": 68, "raman_active": false, "kinetic_energy": "H 92%", "motion": "stretches N–H"}, {"frequency_cm-1": 3217, "symmetry": "Ag", "relative_intensity": null, "raman_active": true, "kinetic_energy": "H 93%", "motion": "stretches O–H"}, {"frequency_cm-1": 3227, "symmetry": "Au", "relative_intensity": 14, "raman_active": false, "kinetic_energy": "H 92%", "motion": "stretches C–H"}, {"frequency_cm-1": 3230, "symmetry": "Ag", "relative_intensity": null, "raman_active": true, "kinetic_energy": "H 92%", "motion": "stretches C–H"}, {"frequency_cm-1": 3235, "symmetry": "Au", "relative_intensity": 45, "raman_active": false, "kinetic_energy": "H 93%", "motion": "stretches O–H"}, {"frequency_cm-1": 3478, "symmetry": "Ag", "relative_intensity": null, "raman_active": true, "kinetic_energy": "H 94%", "motion": "stretches O–H"}, {"frequency_cm-1": 3493, "symmetry": "Au", "relative_intensity": 51, "raman_active": false, "kinetic_energy": "H 93%", "motion": "stretches O–H"}]}, "ground_state": {"method": "r²SCAN+rVV10", "program": "dft", "energy_above_hull_meV_per_atom": 133, "magnetic_order": "ferromagnetic", "kind_of_order_is_decided_in_this_method": false}, "notes_on_the_results": {"notes": ["The Born charges, as means over directions and each element's atoms, are 2.32 for Co, 1.11 for C, −1.65 for O, −1.38 for N, 0.61 for H and −0.90 for S. A line's dipole needn't follow from the mean Born charges, since their principal values run from −2.25 to 3.66 for C, from −3.56 to −0.54 for O, from −2.63 to −0.29 for N, from 0.12 to 1.69 for H and from −1.88 to −0.32 for S.", "The remaining notes are on the crystal's structure and ground state.", "The magnetic order is undecided, since the lowest states are too close to rank with confidence.", "The gap depends on the order: in r²SCAN+rVV10 and on the same k-points, another state, with opposed spins and no net moment, has a gap that is 0.06 eV wider."]}, "run_times": {"this_property": ["r²SCAN+rVV10 finite-difference Γ-point phonons with their ground state (31 atoms, 60 k-points, spin-polarised): 18 min on 16 vCPUs (AMD EPYC).", "r²SCAN+rVV10 single point with Berry-phase polarisation, 94 runs (31 atoms, 100 k-points, spin-polarised): 23 s to 1.8 min each on 16 vCPUs, summing to 70 min.", "HSE06 single point (31 atoms, 18 k-points, spin-polarised): 52 s on 16 vCPUs (Intel Xeon).", "HSE06 DFPT permittivity and Born charges with their ground state (31 atoms, 18 k-points, further k-points of its own for the field's response, spin-polarised): 5.0 min on 32 vCPUs (Intel Xeon).", "Together these used 26 vCPU-hours."]}}